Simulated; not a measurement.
{"formula": "Nb5Pt4Au", "space_group": "P4/mmm", "property": "electric field gradients and quadrupole couplings", "method": {"name": "r²SCAN", "program": "dft", "known_error": "These runs use's own PAW data, which differ from the ground state's."}, "notes": ["The gradients are for atoms at rest. Vzz is the tensor's principal value of largest size. A coupling is the size of eQVzz/h, for the isotope's tabulated quadrupole moment Q (Stone, IAEA, INDC(NDS)-0833, 2021). A site's number counts its element's sites in the structure's order.", "Spin–orbit coupling is left out, which can move the gradients at and beside Pt and Au. In our tests it moved some heavy elements' by next to nothing, and Bi's in Bi₂Se₃ by over half."], "values": {"sites": {"Nb1": {"Vzz_1e21_V_per_m2": 0.53, "asymmetry": 0.0, "isotope": "93Nb", "quadrupole_coupling_size_MHz": 4.13, "highest_NQR_line_MHz": 0.689}, "Nb2": {"Vzz_1e21_V_per_m2": 0.73, "asymmetry": 0.0, "isotope": "93Nb", "quadrupole_coupling_size_MHz": 5.63, "highest_NQR_line_MHz": 0.939}, "Nb3": {"Vzz_1e21_V_per_m2": 1.67, "asymmetry": 0.0, "isotope": "93Nb", "quadrupole_coupling_size_MHz": 12.9, "highest_NQR_line_MHz": 2.15}, "Pt1": {"Vzz_1e21_V_per_m2": -13.7, "asymmetry": 0.0}, "Pt2": {"Vzz_1e21_V_per_m2": -11.4, "asymmetry": 0.0}, "Au": {"Vzz_1e21_V_per_m2": -19.6, "asymmetry": 0.0, "Vzz_axis": "along c", "isotope": "197Au", "quadrupole_coupling_size_MHz": 260, "highest_NQR_line_MHz": 130}}}, "structure": {"cell": {"a": 2.813, "c": 20.711}, "sites": [["Nb", "1a", 0, 0, 0], ["Nb", "2g", 0, 0, 0.1979], ["Nb", "2g", 0, 0, 0.3951], ["Pt", "2h", 0.5, 0.5, 0.0991], ["Pt", "2h", 0.5, 0.5, 0.297], ["Au", "1d", 0.5, 0.5, 0.5]], "relaxed_in": "r²SCAN", "starting_structure": "a calculated one from the Alexandria database"}, "ground_state": {"method": "r²SCAN", "program": "dft", "energy_above_hull_meV_per_atom": 11, "magnetic_order": "none"}, "notes_on_the_results": {"notes": ["By Löwdin's projections in the DFT code, Au's d orbitals hold 9.53 electrons, and dxy + dx²−y² − (dxz + dyz)/2 − dz² is +0.06, with z along the axis of Vzz. These counts move charge from anions to cations, so they compare only between sites with like neighbours, and to about 0.03 electron. A positive imbalance makes Vzz more positive, but uneven p orbitals, which aren't counted, often outweigh it.", "The gradient at Pt1 and Pt2 is what is left of large parts that cancel.", "The gradient at Au is less sure than the known error says. Those of linear gold(I) were 11 to 38% too small, and those of square-planar gold(III) up to 1.9 mm/s off, most of all where the measured one is near zero.", "At Nb1, Nb2, Nb3, Pt1 and Pt2, a coarser mesh of k-points may change the gradient by up to a quarter, or by 0.04 × 10²¹ V/m² where it is small.", "We haven't compared a gradient at Pt1 and Pt2 with measurement, so the known error doesn't cover it."]}, "run_times": {"this_property": ["r²SCAN single point with electric field gradients (10 atoms, 2,646 k-points): 1.7 min on 4 vCPUs (Intel Xeon).", "r²SCAN single point with electric field gradients on a coarser k-mesh as a check (10 atoms, 1,156 k-points): 66 s on 4 vCPUs (Intel Xeon).", "r²SCAN single point (10 atoms, 676 k-points): 35 s on 4 vCPUs (AMD EPYC).", "Together these used 14 vCPU-minutes."]}}